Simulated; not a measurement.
{"material": "amorphous In₅₆Mg₂₄Si₂₀ oxide", "nominal_atomic_percent": {"In": 22.58, "Mg": 9.68, "O": 59.68, "Si": 8.06}, "how_its_cells_were_made": "The learned potential PET-MAD-S 1.6 cooled 6 melts of about 99 atoms (starting temperature 3200 to 3900 K) at 71 to 86 K/ps, with its pressure corrected to DFT's, to 45% of their starting temperature, and then to 300 K in a few ps. VASP, in r²SCAN+rVV10 without spin, then relaxed each glass's atoms and volume at 0 K. Springs kept the hot anions from pairing. So fast a quench leaves more disorder than a real glass has, and the composition may really crystallise or unmix.", "cell": "Number 3 of 6. One cell's values scatter about the glass's.", "atoms_in_the_cell": {"In": 22, "Mg": 9, "O": 58, "Si": 8}, "structure": {"method": "A learned potential's quench, last relaxed in r²SCAN+rVV10 by our DFT code.", "cubic_cell_side_angstrom": 10.663, "positions_angstrom": {"In": [[2.32, 2.67, 8.69], [10.48, 10.22, 6.21], [5.59, 7.9, 1.88], [4.85, 5.08, 10.54], [10.12, 1.3, 0.36], [6.27, 4.94, 7.7], [1.5, 10.23, 9.36], [9.06, 8.85, 0.97], [8.58, 1.94, 7.53], [3.21, 5.18, 6.45], [3.22, 7.98, 4.62], [10.59, 4.5, 6.72], [2.61, 2.43, 4.79], [0.5, 3.9, 2.18], [5.52, 5.79, 4.4], [2.29, 8.14, 0.96], [6.73, 10.32, 7.37], [9.49, 4.01, 9.72], [8.64, 7.22, 6.26], [4.61, 10.27, 10.27], [0.21, 7.01, 3.83], [6.87, 7.6, 9.56]], "Mg": [[4.08, 7.87, 8.03], [5.53, 2.76, 5.72], [8.22, 4.23, 4.44], [1.14, 7.55, 7.09], [4.93, 0.52, 3.73], [7.84, 1.09, 2.81], [3.2, 4.99, 2.53], [0.55, 10.24, 2.64], [8.11, 5.9, 1.51]], "O": [[10.02, 2.34, 6.07], [2.46, 6.42, 8.15], [1.81, 3.57, 6.69], [3.16, 1.18, 0.17], [3.07, 8.91, 9.65], [4.19, 1.09, 5.62], [8.4, 2.01, 9.75], [6.73, 1.59, 6.71], [1.03, 1.29, 1.79], [1.29, 5.64, 2.73], [5.19, 6.38, 8.92], [0.82, 4.45, 9.18], [0.73, 2.91, 4.02], [6.88, 2.32, 1.26], [9.16, 0.12, 1.71], [6.7, 4.54, 5.57], [6.96, 8.95, 0.59], [0.57, 1.49, 9.28], [6.89, 10.32, 3.61], [6.47, 3.77, 9.71], [0.72, 9.27, 7.76], [5.97, 1.05, 9.71], [1.73, 0.61, 5.76], [0.62, 9.5, 0.62], [8.86, 2.54, 3.7], [2.39, 3.4, 1.53], [4.13, 9.25, 1.41], [5.99, 2.34, 3.63], [2.92, 6.18, 0.34], [10.24, 0.38, 4.25], [8.82, 3.99, 7.78], [4.18, 6.67, 3.04], [3.72, 4.2, 4.47], [3.31, 9.22, 6.55], [9.55, 5.51, 5.13], [3.18, 4.32, 9.52], [7.1, 8.84, 5.89], [8.83, 10.57, 7.47], [8.98, 5.9, 10.28], [5.63, 9.14, 8.61], [6.38, 6.35, 0.7], [3.06, 0.76, 8.07], [7.48, 6.63, 7.77], [4.88, 4.05, 1.74], [3.33, 1.35, 2.96], [4.63, 3.79, 7.17], [9.37, 7.23, 2.26], [4.84, 9.24, 4.28], [0.79, 6.85, 10.06], [1.75, 6.64, 5.46], [10.15, 8.29, 5.39], [10.21, 6.53, 7.8], [7.2, 4.6, 2.79], [9.11, 8.29, 9.58], [9.67, 3.33, 0.99], [1.65, 8.57, 3.12], [6.76, 7.53, 3.69], [4.54, 6.77, 6.0]], "Si": [[9.96, 6.92, 9.4], [2.59, 1.78, 1.56], [10.14, 1.98, 4.5], [3.11, 0.17, 6.53], [2.04, 5.65, 9.6], [6.17, 3.36, 2.38], [6.82, 2.28, 10.25], [6.46, 8.98, 4.41]]}}, "density": {"method": "The volume that VASP's r²SCAN+rVV10 gave after the learned potential's quench.", "known_error": "It was 4% from the measured density (root mean square) in 45 oxide glasses and dense films.", "g_per_cm3": 5.34}, "thermal_conductivity": {"method": "Calculated by the harmonic theory of Allen and Feldman, in r²SCAN+rVV10 without spin, by our plane-wave PAW DFT code. That relaxed the cell's atoms again at its volume, to 0.003 eV/Å, and found its force constants by perturbation theory, at 500 eV and Γ. They were interpolated to 4×4×4 wavevectors, with the long-ranged forces of the Born charges. A mode's diffusivity sums its couplings to the others by the heat flux, and we gave that sum's delta function a Gaussian's standard deviation of 1.2 meV, which is four spacings of the lower half of the modes. The modes have Bose–Einstein statistics, and the structure is frozen at every temperature. Anharmonicity, the long free paths of sound waves, any electrons' heat and a film's interfaces are left out.", "known_error": "It usually reads low, and it failed its check on films. For about 55 bulk oxide glasses at room temperature, it gave a median 0.8 of the measured value, and 0.65 to 1.1 for eight in ten. About a quarter of those were measured as diffusivities, which we multiplied by our own heat capacities. For 19 oxide and nitride films the median was 0.8 too, but that range was 0.5 to 1.6, and it predicted the changes between one laboratory's films no better than assuming none. In–Zn and In–Ga–Zn oxides read 0.45 to 0.75, and no oxide of Hf or Zr could be checked. Other temperatures are nearly unchecked, and the cold values can be much lower still, as Si₃N₄'s was at 100 K.", "at_300_k_w_per_m_k": 0.718, "along_x_y_and_z_at_300_k_w_per_m_k": [0.71, 0.734, 0.711], "by_temperature_w_per_m_k": {"100 K": 0.393, "150 K": 0.525, "200 K": 0.615, "250 K": 0.676, "300 K": 0.718, "400 K": 0.77, "500 K": 0.798, "600 K": 0.815}}, "dielectric_response": {"method": "Perturbation theory in r²SCAN+rVV10 by our DFT code, on a shifted 2×2×2 mesh, with the ions' part from the harmonic modes at Γ. One soft mode can dominate that part in a cell.", "known_error": "These weren't themselves checked against measurements. In 356 oxide cells both constants were a median 2% above those of a method in VASP, whose static constant erred by about 25% against measured oxides. That one was 1.6 to 1.8 times too high for five of nine films with much La or Zr, and only 0.4 to 0.6 of the four highest measured constants, those of Nb₂O₅, SrTa₂O₆, LaLuO₃ and a bismuth borate.", "electronic_dielectric_constant": 3.69, "static_dielectric_constant": 13.2, "mean_born_charges_e": {"In": 3.16, "Mg": 2.12, "O": -1.97, "Si": 3.2}}, "run_times": ["r²SCAN+rVV10 relaxation, perturbation theory with a field and Allen–Feldman sums in our DFT code (97 atoms): 539 s on 16 vCPUs (AMD EPYC)."]}